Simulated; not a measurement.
{"formula": "GeS0.25Se0.75", "space_group": "Pnma", "property": "random alloy", "of": {"alloy": "GeS1-xSex", "x": 0.75}, "method": {"name": "r²SCAN+rVV10 on a special quasirandom cell of 96 atoms, at 0 K and without the entropy of mixing; the gap is HSE06's without spin–orbit coupling, self-consistent on one k-point, plus what a dense mesh adds in the end members, and with degenerate band edges averaged", "program": "The DFT code, and icet 4.0 for the arrangement", "known_error": "In our tests on 150 semiconductors to which it gave 1 to 4 eV, HSE06 missed the measured gap by 0.3 eV on average, and was up to about 1 eV too narrow in ionic ones; in 15 alloys, mostly of tetrahedral semiconductors, its bowing was 0.2 eV off on average."}, "notes": ["A point with no name holds a band edge of an end member, and in the alloy may lie on a valley's slope.", "The gap with spin–orbit coupling is HSE06's, less the 0.02 eV that the coupling takes from the end members' gaps in r²SCAN+rVV10, in proportion.", "The distances are means over each shared site's 3 nearest atoms.", "Coordinates of k are in the reciprocal axes of the conventional cell."], "structure": {"cell": {"a": 10.89, "b": 3.745, "c": 4.529}, "sites": [["Ge", "4c", 0.1249, 0.25, 0.1194], [{"S": 0.25, "Se": 0.75}, "4c", 0.3506, 0.25, 0.9886]], "relaxed_in": "r²SCAN+rVV10", "starting_structure": "one between the relaxed GeS and GeSe, both begun in the structure of GeS, which is a measured one from the Crystallography Open Database"}, "values": {"band_gap_eV": 1.43, "band_gap_with_spin_orbit_eV": 1.41, "gap_type": "direct", "valence_top_at": "Γ", "conduction_bottom_at": "Γ", "gaps_to_the_conduction_edge_at_other_points_eV": {"near k = (0, 0.36, 0)": 1.49, "near k = (0, 0.48, 0.09)": 1.53, "near k = (0, 0.38, 0.22)": 1.54}, "bowing_at_this_x_eV": 0.04, "end_members_gaps_in_this_structure_eV": {"GeS": 1.69, "GeSe": 1.36}, "mixing_energy_meV_per_atom": 3.4, "interaction_parameter_eV_per_shared_site": 0.036, "formation_energy_eV_per_atom": -0.226, "density_g_per_cm3": 5.03, "volume_Å3_per_atom": 23.09, "volume_above_vegards_law_percent": 0.4, "mean_nearest_neighbour_distances_Å": {"Ge–S": 2.44, "Ge–Se": 2.56}}, "measured": ["Measured on GeS0.25Se0.75 (alloy, Pnma): band gap 1.27 eV (nanostructure, diffuse reflectance)."], "ground_state": {"method": "r²SCAN+rVV10", "program": "dft", "energy_above_hull_meV_per_atom": 30}, "notes_on_the_results": {"notes": ["Among measured and predicted phases the hull is of GeSe (R-3m), GeS2 (I-42d) and Ge, and lies 27 meV per atom below the end members in this structure, from which the mixing energy is taken.", "The structure is the supercell's average, in GeS's symmetry, and the atoms lie up to 0.13 Å from its sites. A learned potential took the relaxation's first steps, and DFT finished it.", "The formation energy is relative to diamond Ge, orthorhombic S₈ and trigonal Se.", "The GeSe on the hull lies 29 meV per atom below a measured form, which is in space group Pnma (COD 1528768).", "Another structure of this formula, one from Alexandria in space group Pmn2_1, whose strongest bonds, judged by their lengths, form a three-dimensional network, lies 45 meV per atom above the crystal."]}, "run_times": {"this_property": ["r²SCAN+rVV10 single point, 4 runs (8 atoms): from 9 s (60 k-points, spin-polarised) to 17 s (50 k-points, spin-polarised) on 4 vCPUs, summing to 53 s.", "r²SCAN+rVV10 relaxation, 3 runs (8 atoms): from 16 s (60 k-points, 9 steps) to 27 s (50 k-points, 9 steps) on 4 vCPUs, summing to 67 s.", "r²SCAN+rVV10 relaxation, 2 runs (9 steps): 16 s (8 atoms, 210 k-points) and 6.9 min (96 atoms, 2×2×2 k-mesh) on 16 vCPUs (AMD EPYC).", "r²SCAN+rVV10 single point with band energies, 6 runs (8 atoms): from 5 s (60 k-points, bands at 14 k-points) to 12 s (60 k-points, bands at 84 k-points) on 4 vCPUs, summing to 49 s.", "r²SCAN+rVV10 single point with band energies (96 atoms, 1 k-point, bands at 7 k-points): 88 s on 16 vCPUs (AMD EPYC).", "The learned potential PET-MAD, first guess at the structure, which DFT may not use (8 atoms): 9 s on 4 vCPUs (AMD EPYC).", "The learned potential PET-MAD, relaxations of the shaken end members, with the choice of their supercell (96 atoms): 68 s on 4 vCPUs (AMD EPYC).", "HSE06 single point with band energies, 4 runs (8 atoms, bands at 5 k-points): from 21 s (96 k-points) to 38 s (108 k-points) on 16 vCPUs (AMD EPYC), summing to 1.9 min.", "icet and the learned potential PET-MAD, search for a special quasirandom structure, and its relaxation to start DFT from (96 atoms): 58 s on 4 vCPUs (AMD EPYC).", "r²SCAN+rVV10+SOC single point with band energies, 2 runs (8 atoms, 12 k-points, bands at 5 k-points): 12 to 15 s each on 4 vCPUs (AMD EPYC).", "HSE06 single point with unfolded bands (96 atoms, 1 k-point, bands at 5 k-points): 47 min on 32 vCPUs (AMD EPYC).", "Together these used 28 vCPU-hours.", "Its runs, timed or not, include those on its pure end members."]}}